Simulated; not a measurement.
{"formula": "Pb2V2O5(SeO3)2", "space_group": "P-1", "property": "relaxed structure and ground state", "method": {"name": "r²SCAN+D4", "program": "dft", "in_general": "The crystal is relaxed with density functional theory in a plane-wave PAW code, using r²SCAN+D4, with spin. That is r²SCAN, a meta-GGA functional, with the D4 correction for dispersion forces. DFT starts from a learned potential's guess (PET-MAD or PET-OMat) where that lies near the starting structure, and from the starting structure too where the guess goes far. A few collinear magnetic orders are tried wherever a moment survives, and the relaxation keeps the starting symmetry unless such an order lowers it. All this is at 0 K, for perfectly ordered crystals, without zero-point energy, spin–orbit coupling or a Hubbard U. D4 adds an attraction between pairs of atoms, whose strength goes by their elements, their numbers of neighbours and their estimated charges, and a term for triples. For many elements the pairs' strength can change abruptly with the number of neighbours, which put steps of up to 40 meV per atom in the energies of their measured crystals as we scaled the cells. Such steps turned up with Be, Na, Mg, K, Ca, Cr, Mn, Fe, Co, Ni, Rb, Sr, Tc, Ru, Pd, In, Sn, Cs, Ba, Eu, Re, Os, Tl and Pb, though seldom with some of them. Smaller ones, of up to about 7 meV per atom, also turned up with some of the other elements, most often Mo and W.", "caveats": ["Spin–orbit coupling, which is left out, may narrow this gap. In our tests on 186 insulators with lead, pooled over methods from PBE and r²SCAN to hybrids and G₀W₀, it took 0.3 eV off the gap in the median, and up to 1.4."]}, "notes": ["The dispersion term of r²SCAN+D4 can change abruptly with an atom's number of neighbours. As we scaled measured crystals' cells, this put steps of up to 13 meV per atom in the energies of some with Pb. We didn't check this crystal or its elements' references for such a step. One could make its cell and energy wrong."], "structure": {"cell": {"a": 6.844, "b": 7.173, "c": 9.822, "alpha": 96.62, "beta": 93.45, "gamma": 95.54}, "sites": [["Pb", "2i", 0.1303, 0.4492, 0.2537], ["Pb", "2i", 0.175, 0.1416, 0.8941], ["V", "2i", 0.3332, 0.944, 0.2474], ["V", "2i", 0.3394, 0.838, 0.5502], ["Se", "2i", 0.3355, 0.6606, 0.9519], ["Se", "2i", 0.3399, 0.4025, 0.5986], ["O", "2i", 0.1185, 0.7485, 0.9215], ["O", "2i", 0.119, 0.7312, 0.532], ["O", "2i", 0.1352, 0.7827, 0.226], ["O", "2i", 0.2287, 0.3948, 0.7456], ["O", "2i", 0.256, 0.1226, 0.1767], ["O", "2i", 0.2681, 0.4718, 0.0377], ["O", "2i", 0.332, 0.0234, 0.4336], ["O", "2i", 0.3668, 0.9729, 0.7081], ["O", "2i", 0.4478, 0.7021, 0.3708], ["O", "2i", 0.451, 0.8211, 0.0882], ["O", "2i", 0.4611, 0.6299, 0.6255]], "relaxed_in": "r²SCAN+D4", "starting_structure": "a measured one from the Crystallography Open Database", "before_relaxation": {"space_group": "P-1", "cell": {"a": 6.832, "b": 7.181, "c": 9.857, "alpha": 96.03, "beta": 93.66, "gamma": 95.45}, "sites": [["Pb", "2i", 0.1366, 0.4492, 0.2531], ["Pb", "2i", 0.1778, 0.1435, 0.8967], ["V", "2i", 0.3343, 0.9421, 0.2479], ["V", "2i", 0.3427, 0.8411, 0.5517], ["Se", "2i", 0.3335, 0.6621, 0.953], ["Se", "2i", 0.3416, 0.403, 0.6021], ["O", "2i", 0.1173, 0.7511, 0.9223], ["O", "2i", 0.1202, 0.7345, 0.5298], ["O", "2i", 0.1332, 0.785, 0.2276], ["O", "2i", 0.2287, 0.3922, 0.7468], ["O", "2i", 0.2608, 0.1207, 0.175], ["O", "2i", 0.2685, 0.4733, 0.0389], ["O", "2i", 0.3345, 0.0283, 0.4327], ["O", "2i", 0.3615, 0.972, 0.7088], ["O", "2i", 0.4472, 0.7025, 0.3676], ["O", "2i", 0.451, 0.8193, 0.0872], ["O", "2i", 0.4632, 0.6279, 0.6275]]}}, "values": {"volume_Å3_per_atom": 13.99, "density_g_per_cm3": 5.94, "formation_energy_eV_per_atom": -1.739, "band_gap_eV": 2.63, "least_direct_gap_eV": 2.67, "magnetic_order": "none"}, "measured": ["Measured at an unlisted temperature: a = 6.832 Å, b = 7.181 Å, c = 9.857 Å, α = 96.03°, β = 93.66° and γ = 95.45° (Li et al., Inorganic Chemistry, 2010; COD 4315913). The relaxed volume is 0.4% smaller. In the measured cell, the relaxed fractional coordinates put every atom within 0.05 Å of its measured place."], "notes_on_the_results": {"notes": ["Relaxed Pb₂V₂O₅(SeO₃)₂: space group P-1, 34 atoms in the primitive cell, 13.99 Å³ per atom, 5.94 g/cm³", "Neighbours: Pb1 has 6 O at 2.39 to 2.80 Å [2 more O at 3.10 to 3.11 Å]. Pb2 has 8 O at 2.47 to 2.89 Å [1 more O at 3.34 Å]. V1 has 6 O (5 at 1.64 to 2.09 and 1 at 2.39 Å) [VO₆ octahedron, uneven bonds, angles 72 to 103°]. V2 has 6 O at 1.61 to 2.36 Å [VO₆ octahedron, uneven bonds, angles 76 to 108°]. Se1 and Se2 have 3 O at 1.68 to 1.76 Å [SeO₃ trigonal pyramid]. O1 has 1 Se at 1.69 Å and 3 Pb (1 at 2.55, 1 at 2.85 and 1 at 2.89 Å). O2 has 1 V at 1.61 Å. O3 has 1 V at 1.68 Å and 2 Pb at 2.44 and 2.50 Å. O4 has 1 Se at 1.68 Å and 2 Pb at 2.47 and 2.80 Å. O5 has 1 V at 1.64 Å and 2 Pb at 2.62 and 2.82 Å. O6 has 1 Se at 1.72 Å and 2 Pb at 2.39 and 2.61 Å. O7 has 3 V (1 at 1.85, 1 at 1.86 and 1 at 2.36 Å, the nearest two 116° apart). O8 has 2 V at 1.72 and 2.09 Å (108° apart) and 1 Pb at 2.57 Å. O9 has 1 Se at 1.72 Å, 2 V at 2.12 and 2.39 Å and 1 Pb at 2.79 Å. O10 has 1 Se at 1.76 Å, 1 V at 1.96 Å (Se–O–V 128°) and 1 Pb at 2.54 Å. O11 has 1 Se at 1.74 Å and 1 V at 1.97 Å (Se–O–V 120°). The shortest V–V distance is 3.08 Å, Pb–V 3.64 Å and Pb–Pb 3.85 Å.", "Formation energy: −1.739 eV per atom, from fcc Pb (space group Fm-3m), bcc V (space group Im-3m), trigonal Se (space group P3_121) and O₂ molecules.", "Magnetism: no moments survive from a start with parallel spins.", "Band gap (r²SCAN+D4): 2.63 eV, indirect, from a point near k = (0.34, 0.11, −0.42) to a point near k = (−0.41, 0.4, 0.37). The least direct gap is 2.67 eV, at a point near k = (−0.5, 0.33, 0.42). Spin–orbit coupling, which is left out, may narrow this gap. In our tests on 186 insulators with lead, pooled over methods from PBE and r²SCAN to hybrids and G₀W₀, it took 0.3 eV off the gap in the median, and up to 1.4. Here k is in the reciprocal axes of the conventional cell."]}, "run_times": {"this_calculation": ["The learned potential PET-OMat, first guess at the structure, which DFT may not use (34 atoms): 12 s on 4 vCPUs (AMD EPYC).", "r²SCAN+D4 single point, 2 runs (34 atoms): 15 s (24 k-points, spin-polarised) and 17 s (96 k-points) on 16 vCPUs (AMD EPYC).", "r²SCAN+D4 relaxation (34 atoms, 24 k-points, 10 steps): 68 s on 16 vCPUs (Intel Xeon).", "r²SCAN+D4 single point with band energies, 3 runs (34 atoms, 24 k-points): from 10 s (bands at 30 k-points) to 64 s (bands at 92 k-points) on 16 vCPUs, summing to 89 s.", "Together these used 51 vCPU-minutes."]}}